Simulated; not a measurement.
{"material": "amorphous SiO₂/largely crystalline HfO₂ with an oxide layer of 75% Y and 25% Eu", "family": "dipole layers between amorphous silica and largely crystalline hafnia", "design": {"dopant": "Y", "codopant": "Eu", "share": 25}, "added_cations_1e14_per_cm2": {"Eu": 1.81, "Y": 5.44}, "method": "Learned potentials made this structure. NEP89 quenched the two films, and PET-MAD relaxed them, and then, with every mass set to 25 u, melted the middle of the stack at 5000 K, held it at 3200 K for 4.5 ps, cooled it to 1400 K in 9 ps and then to 100 K, and relaxed it. r²SCAN in VASP at 420 eV (PAW, Γ point, dipole correction) then relaxed it for up to 12 steps, towards 0.12 eV/Å. Atoms tagged 0 stayed where the potentials put them, and those tagged 2 moved as one body. A threshold shift is the vacuum step of a blank, which is the same stack with a layer of HfO₂, less this stack's. The learned potential is poor for open 4f shells, so it melted Y in place of Eu, and only the DFT relaxation tells the two apart. There Eu is trivalent, with its 4f electrons held in the core, so their levels are left out of the gap. Our DFT code has no PAW file of Eu, Gd or Yb with 4f in the core, so VASP calculated these cells. The undoped ones are our DFT code's.", "check_against_measurements": "This method missed its check: for six elements, differences between mean shifts were 0.32 V off, where 0.25 was allowed and predicting no change gives 0.44. That supports a large change's direction, and not its size. The other quantities are unchecked. No measured shift was compared for Eu. Measured with Y alone, in other stacks: −0.14 V for 0.1 nm of its oxide, and −0.22 V for 0.7 nm (Zheng et al., IEEE Transactions on Electron Devices, 2022).", "limits": "There is no silicon channel, gate metal or fixed charge, and the layer was put at the interface by hand. The potentials have no explicit long-range electrostatics. PET-MAD's energies favour large dipoles more than r²SCAN's do, so it probably exaggerates differences between layers. The slab's free faces can set its gap. The melt's height is fixed by an assumed volume for each oxide, which the added thickness mostly repeats.", "note": "This is one small glass. Its step scatters from glass to glass by 0.6 to 1.2 V, depending on the layer, so only the mean of many is a prediction. A state's shares are of its weight inside VASP's PAW spheres, and another division would give other shares.", "zero_of_the_shifts": "The blank only adds HfO₂ to HfO₂, which should shift nothing, yet its vacuum step lies 0.26 ± 0.05 V from that of the stack with no layer, for an unknown cause. So the zero of these shifts is unsure by about that much, and those from the blank were mostly more negative than the measured ones.", "threshold_shift_of_all_cells_V": {"mean": -0.601, "standard_error": 0.073, "cells": 128, "mean_from_the_stack_with_no_layer": -0.336}, "r2SCAN": {"vacuum_step_hafnia_less_silica_eV": -1.302, "slab_gap_eV": 4.246, "highest_filled_state_shares": {"O": 0.92, "Si": 0.0, "Hf": 0.04, "Y": 0.04, "Eu": 0.0}, "lowest_empty_state_shares": {"O": 0.19, "Si": 0.02, "Hf": 0.2, "Y": 0.49, "Eu": 0.1}, "threshold_shift_V": 0.386, "largest_force_left_eV_per_angstrom": 0.114, "dopants": {"Eu": {"effective_coordination_number": 5.91, "oxygen_bond_angstrom": 2.333, "share_of_its_oxygens_on_Si": 0.3, "share_of_its_oxygens_on_Hf": 0.7}, "Y": {"effective_coordination_number": 4.73, "oxygen_bond_angstrom": 2.24, "share_of_its_oxygens_on_Si": 0.52, "share_of_its_oxygens_on_Hf": 0.43}}, "Si_O_Si_bridges": 42, "oxygens_on_one_Si": 12, "O_O_bonds": 0}, "structure_from_the_learned_potentials": {"cell_angstrom": [10.5, 10.5, 30.0], "elements": "O O O O O O O O O O Si O O Si O Si O Si Si Si O O Si O Si Si O O O O O O O O O Si Si Si Si O O O O Si Si Si Si O O O O O O Si O Si Si Si O Si Si O O O Si O O O O O O O O O Hf O O Hf O O O O Hf Hf O Hf Hf O O O O O O O Hf Hf Hf O O O Hf O O O O Hf O O O O O Hf Hf O O O O Hf O O O Hf Hf O O Hf Hf O O O Hf O Hf O O Hf Hf O Hf O Hf O O O O O O Y O Y O O O Y Eu Y O O Eu Y O O Y O", "tags": "11111101011001100110110011000111111010000000110010101101010001010100000021221212222211112112111112211221111222121222221121212211222221111121221111111111111111111111", "positions_angstrom": [[1.644, 3.545, 14.588], [3.519, 6.876, 13.504], [8.389, 9.344, 10.233], [0.106, 10.418, 11.35], [8.014, 3.704, 13.021], [9.95, 1.868, 13.645], [4.453, 9.65, 7.238], [1.012, 0.898, 15.572], [8.537, 1.467, 6.79], [8.675, 6.884, 11.34], [4.387, 5.708, 12.749], [7.376, 3.233, 5.477], [0.946, 4.693, 7.479], [2.594, 3.082, 13.317], [5.868, 0.099, 11.103], [6.876, 3.673, 9.4], [5.668, 2.308, 7.002], [6.7, 10.469, 12.537], [0.582, 3.289, 10.804], [7.638, 4.477, 6.518], [7.661, 4.646, 10.452], [6.958, 2.127, 9.869], [7.037, 1.801, 6.262], [3.736, 7.984, 9.297], [1.198, 2.473, 15.857], [9.85, 10.074, 10.001], [4.227, 7.091, 6.891], [0.634, 2.072, 7.07], [2.06, 8.692, 7.372], [10.482, 4.836, 11.054], [5.924, 5.525, 13.286], [4.36, 6.116, 11.17], [6.17, 7.926, 10.821], [9.672, 2.536, 11.148], [8.33, 5.785, 14.573], [10.15, 5.696, 7.502], [7.197, 4.725, 14.005], [1.544, 3.213, 7.808], [5.978, 0.838, 9.649], [6.539, 0.26, 5.885], [0.088, 8.867, 9.204], [5.784, 6.479, 8.867], [7.687, 3.846, 8.016], [4.573, 2.698, 8.128], [2.362, 7.816, 14.192], [4.956, 7.155, 10.069], [0.469, 8.68, 7.622], [9.09, 5.178, 6.377], [3.048, 8.941, 15.145], [5.279, 3.87, 9.042], [5.772, 10.44, 13.823], [10.352, 9.984, 6.846], [1.657, 2.892, 11.978], [7.714, 8.245, 11.188], [9.738, 0.863, 8.977], [8.852, 2.34, 12.597], [5.798, 6.813, 7.26], [9.067, 5.5, 10.501], [4.536, 1.378, 9.084], [9.944, 0.983, 7.376], [3.575, 8.362, 7.708], [1.32, 6.848, 15.042], [6.461, 5.6, 6.431], [3.079, 1.584, 13.699], [6.073, 9.755, 7.101], [3.669, 4.267, 13.038], [9.519, 5.755, 8.996], [6.605, 8.215, 6.949], [3.15, 3.108, 7.467], [6.627, 10.364, 8.517], [1.504, 2.949, 9.396], [10.481, 7.232, 7.105], [4.731, 1.399, 22.706], [1.245, 5.185, 18.858], [1.229, 8.12, 24.096], [1.226, 9.374, 22.512], [6.642, 0.067, 20.745], [6.478, 5.536, 22.995], [3.07, 0.138, 17.191], [1.231, 6.649, 22.708], [6.477, 4.161, 24.465], [8.225, 9.376, 22.513], [9.978, 5.537, 22.995], [4.731, 2.868, 24.097], [4.775, 7.766, 18.839], [1.268, 3.832, 20.403], [9.928, 1.314, 19.253], [10.054, 5.285, 20.826], [8.228, 6.652, 22.705], [4.784, 5.194, 19.016], [2.951, 5.279, 20.836], [1.232, 4.123, 22.516], [6.488, 8.041, 20.65], [4.679, 0.315, 19.206], [3.059, 6.53, 19.104], [1.261, 9.193, 20.338], [3.112, 1.602, 18.524], [2.98, 1.721, 24.523], [2.978, 4.162, 24.474], [0.722, 10.295, 18.665], [8.217, 3.83, 20.41], [9.974, 1.722, 24.523], [2.98, 6.972, 24.523], [6.539, 5.261, 20.865], [6.458, 2.707, 20.413], [6.463, 6.537, 19.186], [10.441, 3.34, 16.448], [6.478, 9.412, 24.471], [8.229, 1.404, 22.697], [4.729, 6.651, 22.704], [2.821, 10.482, 20.845], [9.976, 0.286, 22.996], [4.791, 3.831, 20.466], [6.477, 6.97, 24.522], [9.978, 6.972, 24.521], [4.735, 9.375, 22.51], [4.726, 4.124, 22.514], [2.978, 0.286, 22.995], [2.942, 8.001, 20.55], [9.932, 2.755, 20.698], [1.228, 1.399, 22.712], [4.655, 9.204, 20.392], [4.73, 8.12, 24.095], [9.921, 0.064, 20.871], [2.979, 9.413, 24.464], [8.229, 2.87, 24.092], [6.472, 1.184, 18.867], [4.943, 2.644, 18.198], [8.229, 4.128, 22.51], [6.483, 1.719, 24.52], [8.228, 8.121, 24.096], [9.977, 4.164, 24.467], [6.481, 0.284, 22.995], [9.919, 6.144, 17.033], [3.127, 2.767, 20.342], [10.041, 6.515, 19.104], [8.204, 9.128, 20.417], [8.33, 5.214, 18.959], [1.229, 2.872, 24.1], [6.561, 5.933, 17.21], [2.98, 5.534, 23.0], [9.974, 9.413, 24.468], [10.011, 8.023, 20.491], [1.344, 7.75, 18.548], [6.631, 3.957, 15.339], [6.259, 0.19, 16.948], [7.605, 9.017, 12.632], [0.988, 0.457, 13.189], [1.195, 8.626, 13.359], [1.332, 5.189, 16.532], [3.262, 5.912, 17.083], [9.593, 8.929, 15.796], [7.744, 1.182, 12.46], [4.407, 0.236, 15.41], [8.416, 4.592, 16.772], [9.801, 7.46, 14.306], [8.157, 7.791, 18.705], [1.159, 2.316, 18.951], [4.922, 4.537, 16.87], [1.323, 9.411, 16.761], [8.285, 2.517, 18.628], [8.292, 10.42, 18.726], [7.803, 9.15, 16.993], [2.56, 2.837, 16.789]]}, "structure_after_r2SCAN": {"cell_angstrom": [10.5, 10.5, 30.0], "elements": "O O O O O O O O O O Si O O Si O Si O Si Si Si O O Si O Si Si O O O O O O O O O Si Si Si Si O O O O Si Si Si Si O O O O O O Si O Si Si Si O Si Si O O O Si O O O O O O O O O Hf O O Hf O O O O Hf Hf O Hf Hf O O O O O O O Hf Hf Hf O O O Hf O O O O Hf O O O O O Hf Hf O O O O Hf O O O Hf Hf O O Hf Hf O O O Hf O Hf O O Hf Hf O Hf O Hf O O O O O O Y O Y O O O Y Eu Y O O Eu Y O O Y O", "tags": "11111101011001100110110011000111111010000000110010101101010001010100000021221212222211112112111112211221111222121222221121212211222221111121221111111111111111111111", "positions_angstrom": [[1.67, 3.626, 14.507], [3.623, 7.002, 13.411], [8.391, 9.352, 10.242], [0.112, 10.468, 11.325], [8.031, 3.67, 12.902], [9.989, 1.85, 13.577], [4.453, 9.65, 7.238], [1.162, 0.984, 15.433], [8.537, 1.467, 6.79], [8.669, 6.89, 11.317], [4.425, 5.78, 12.676], [7.376, 3.233, 5.477], [0.946, 4.693, 7.479], [2.632, 3.165, 13.245], [5.849, 0.106, 11.106], [6.876, 3.673, 9.4], [5.668, 2.308, 7.002], [6.707, 10.467, 12.526], [0.59, 3.31, 10.781], [7.638, 4.477, 6.518], [7.654, 4.658, 10.437], [6.959, 2.126, 9.866], [7.037, 1.801, 6.262], [3.736, 7.984, 9.297], [1.328, 2.54, 15.789], [9.849, 10.077, 9.998], [4.227, 7.091, 6.891], [0.634, 2.072, 7.07], [2.06, 8.692, 7.372], [10.479, 4.845, 11.057], [5.975, 5.565, 13.138], [4.334, 6.109, 11.096], [6.166, 7.936, 10.81], [9.691, 2.535, 11.085], [8.37, 5.768, 14.393], [10.15, 5.696, 7.502], [7.223, 4.727, 13.841], [1.544, 3.213, 7.808], [5.978, 0.838, 9.649], [6.539, 0.26, 5.885], [0.088, 8.867, 9.204], [5.784, 6.479, 8.867], [7.687, 3.846, 8.016], [4.573, 2.698, 8.128], [2.414, 7.937, 14.014], [4.958, 7.17, 10.051], [0.469, 8.68, 7.622], [9.09, 5.178, 6.377], [3.026, 9.181, 14.87], [5.279, 3.87, 9.042], [5.833, 10.478, 13.852], [10.352, 9.984, 6.846], [1.693, 2.952, 11.93], [7.713, 8.243, 11.187], [9.738, 0.863, 8.977], [8.886, 2.308, 12.525], [5.798, 6.813, 7.26], [9.063, 5.504, 10.499], [4.536, 1.378, 9.084], [9.944, 0.983, 7.376], [3.575, 8.362, 7.708], [1.442, 6.984, 14.945], [6.461, 5.6, 6.431], [3.188, 1.702, 13.632], [6.073, 9.755, 7.101], [3.686, 4.372, 13.026], [9.519, 5.755, 8.996], [6.605, 8.215, 6.949], [3.15, 3.108, 7.467], [6.627, 10.364, 8.517], [1.504, 2.949, 9.396], [10.481, 7.232, 7.105], [4.783, 1.691, 22.385], [1.249, 5.409, 18.59], [1.28, 8.412, 23.775], [1.278, 9.666, 22.192], [6.788, 0.361, 20.503], [6.529, 5.828, 22.674], [3.143, 0.188, 17.158], [1.283, 6.941, 22.387], [6.529, 4.453, 24.145], [8.276, 9.668, 22.192], [10.03, 5.829, 22.675], [4.782, 3.16, 23.776], [4.809, 7.974, 18.542], [1.328, 4.074, 20.139], [9.978, 1.606, 18.97], [10.098, 5.579, 20.534], [8.28, 6.944, 22.385], [4.808, 5.45, 18.76], [2.978, 5.563, 20.54], [1.283, 4.415, 22.195], [6.541, 8.306, 20.327], [4.832, 0.493, 19.058], [3.103, 6.761, 18.84], [1.257, 9.445, 20.029], [3.165, 1.641, 18.544], [3.032, 2.013, 24.202], [3.03, 4.454, 24.153], [0.663, 10.514, 18.368], [8.273, 4.135, 20.142], [10.025, 2.014, 24.202], [3.032, 7.264, 24.203], [6.585, 5.547, 20.551], [6.56, 2.989, 20.231], [6.514, 6.77, 18.838], [10.558, 3.346, 16.425], [6.53, 9.704, 24.15], [8.28, 1.696, 22.376], [4.78, 6.943, 22.383], [2.762, 10.84, 20.379], [10.028, 0.578, 22.676], [4.858, 4.065, 20.166], [6.529, 7.262, 24.202], [10.03, 7.264, 24.201], [4.786, 9.667, 22.19], [4.777, 4.416, 22.194], [3.03, 0.578, 22.675], [2.978, 8.289, 20.262], [9.972, 3.048, 20.4], [1.279, 1.691, 22.392], [4.732, 9.34, 20.108], [4.782, 8.412, 23.774], [9.979, 0.34, 20.571], [3.03, 9.705, 24.144], [8.28, 3.162, 23.771], [6.545, 1.477, 18.701], [4.952, 2.861, 18.203], [8.28, 4.42, 22.189], [6.535, 2.011, 24.199], [8.279, 8.413, 23.776], [10.028, 4.456, 24.146], [6.532, 0.576, 22.674], [9.966, 6.324, 16.688], [3.167, 3.049, 20.193], [10.077, 6.769, 18.798], [8.246, 9.407, 20.099], [8.389, 5.531, 18.701], [1.28, 3.164, 23.779], [6.575, 6.004, 16.96], [3.031, 5.826, 22.679], [10.025, 9.705, 24.147], [10.005, 8.285, 20.154], [1.369, 7.97, 18.313], [6.631, 3.96, 15.16], [6.279, 0.599, 16.776], [7.578, 9.01, 12.626], [1.059, 0.438, 13.135], [1.193, 8.605, 13.149], [1.379, 5.285, 16.337], [3.269, 6.09, 16.866], [9.686, 9.136, 15.585], [7.784, 1.144, 12.4], [4.356, 0.486, 15.305], [8.439, 4.632, 16.585], [9.859, 7.444, 14.344], [8.135, 8.111, 18.317], [1.26, 2.494, 18.793], [4.891, 4.601, 16.638], [1.384, 9.524, 16.569], [8.311, 2.84, 18.363], [8.349, 10.745, 18.455], [7.862, 9.599, 16.663], [2.734, 2.864, 16.641]]}, "run_times": ["melt and quench of 2 cells with the learned potential PET-MAD, 64 runs (164 atoms): 2,312 to 5,777 s each on 4 vCPUs (AMD EPYC, Intel Xeon).", "r²SCAN relaxation in VASP, 128 runs (164 atoms): 1,114 to 4,416 s each on 16 vCPUs (AMD EPYC, Intel Xeon).", "HSE06 single point in VASP, 4 runs (164 atoms): 1,417 to 2,151 s each on 16 vCPUs (AMD EPYC)."]}